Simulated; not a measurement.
{"formula": "Nb8Ir", "space_group": "Fmmm", "property": "plasma frequency and Fermi velocity", "method": {"name": "r²SCAN", "program": "The DFT code and BoltzTraP2 26.3.1", "known_error": "In our tests on 28 metals, its plasma frequencies missed the measured ones by 13% in the median and were mostly too high, most of all in the magnets Fe and FeSn, at 1.7 and 2.6 times the measured."}, "notes": ["BoltzTraP2 interpolated the bands from 4445 irreducible k-points. The sums over the Fermi surface are at 300 K, without spin–orbit coupling. The plasma frequency is Drude's, unscreened. All electrons are taken to have one mean free path λ, which isn't calculated. Correlations that make electrons heavier are left out."], "structure": {"cell": {"a": 4.612, "b": 9.822, "c": 13.843}, "sites": [["Nb", "8h", 0, 0.3356, 0], ["Nb", "8i", 0, 0, 0.3364], ["Nb", "16m", 0, 0.1645, 0.1652], ["Ir", "4a", 0, 0, 0]], "relaxed_in": "r²SCAN", "starting_structure": "a calculated one from the Alexandria database"}, "values": {"plasma_frequency_eV": 5.53, "rms_fermi_velocity_1e5_m_per_s": 4.94, "resistivity_times_mean_free_path_1e-16_ohm_m2": 9.0, "lowest_plasma_frequency_eV": 5.51, "highest_plasma_frequency_eV": 5.54, "resistivity_times_mean_free_path_along_best_axis_1e-16_ohm_m2": 8.77, "resistivity_times_mean_free_path_along_worst_axis_1e-16_ohm_m2": 9.17}, "ground_state": {"method": "r²SCAN", "program": "dft", "energy_above_hull_meV_per_atom": 14, "magnetic_order": "none"}, "notes_on_the_results": {"notes": ["The plasma frequency is 5.54 eV along c, 5.52 along b and 5.51 along a, with a root mean square of 5.53. On their own k-mesh, these sums have 0.83 states per eV and atom at the Fermi level.", "The resistivity times λ is 8.77 × 10⁻¹⁶ Ω m² along a, 9.07 along b and 9.17 along c, with a harmonic mean of 9.00."]}, "run_times": {"this_property": ["r²SCAN single point with band energies (9 atoms, 324 k-points, bands at 90 k-points): 19 s on 4 vCPUs (AMD EPYC).", "r²SCAN single point with band energies, 12 runs (9 atoms, 324 k-points): from 11 s (bands at 320 k-points) to 24 s (bands at 1,111 k-points) on 16 vCPUs (AMD EPYC), summing to 3.5 min.", "BoltzTraP2, band interpolation and Boltzmann transport, 4 runs (9 atoms, 9 bands): from 7 s (90 irreducible k-points) to 19 s (1,632 irreducible k-points) on 4 vCPUs (AMD EPYC), summing to 43 s.", "BoltzTraP2, band interpolation and Boltzmann transport (9 atoms, 9 bands, 4,445 irreducible k-points): 73 s on 32 vCPUs (AMD EPYC).", "Together these used 99 vCPU-minutes."]}}